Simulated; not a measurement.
{"formula": "Cs3Ag2PuCl9", "space_group": "P-3m1", "property": "refractive index and optical absorption", "method": {"name": "r²SCAN+rVV10 by independent particles, moved to HSE06's gap, without excitons, local fields, phonons or spin–orbit coupling", "program": "dft"}, "notes": ["The remaining notes are on the crystal's structure and ground state.", "A partly filled 5f shell has several states in r²SCAN, and a calculation can end in one that is up to 0.1 eV per atom above the lowest, with another gap and another ranking of the magnetic orders.", "r²SCAN puts the filled 5f levels of plutonium too high and the empty ones too low, so the real gap may be much wider than r²SCAN's, as it was by 1.5 to 2 eV in our tests of three dioxides.", "The ground state's band edges weren't searched for again with spin–orbit coupling, so its gap with that may be too wide. The ground state's two gaps alone don't show whether spin–orbit coupling has inverted the bands.", "r²SCAN+rVV10 can choose the wrong magnetic order, or give one to a crystal that really has none."], "caution": "Some of these results are doubtful; see the notes after them.", "structure": {"cell": {"a": 7.481, "c": 9.225}, "sites": [["Cs", "1a", 0, 0, 0], ["Cs", "2d", "1/3", "2/3", 0.3019], ["Ag", "2d", "1/3", "2/3", 0.8472], ["Pu", "1b", 0, 0, 0.5], ["Cl", "3e", 0.5, 0, 0], ["Cl", "6i", 0.1669, 0.8331, 0.6611]], "relaxed_in": "r²SCAN+rVV10", "starting_structure": "a calculated one from the Alexandria database"}, "values": {"refractive_index_at_589_nm": null, "onset_of_direct_absorption_at_1_per_μm_eV": null}, "ground_state": {"method": "r²SCAN+rVV10", "program": "dft", "energy_above_hull_meV_per_atom": 9, "magnetic_order": "antiferromagnetic"}, "notes_on_the_results": {"notes": ["The unshifted direct gap is under 0.15 eV. The dipoles grow as one over that gap, and a shift doesn't shrink them, so the absorption near the edge can be far too high. So none of the figures in these notes is given as a value.", "Optical spectrum by independent particles, in the DFT code with r²SCAN+rVV10, without excitons, local fields, phonons or spin–orbit coupling. Every transition is moved up by 0.50 eV, which makes the least direct gap 0.64 eV, as in HSE06. The band gap in HSE06 is 0.55 eV, and without phonons nothing is absorbed between the two.", "The transition across r²SCAN+rVV10's least direct gap is forbidden or nearly so: its Kane energy 2|p|²/m is under 0.01 eV. No transition at that point up to 3.0 eV higher has a mean Kane energy of 1 eV. But absorption is strong just above that gap, from transitions at other k-points, so this one doesn't describe the edge, which is given no Kane energy.", "Averaged over polarisations, absorption reaches 1 per μm (10⁴ cm⁻¹) at 0.64 eV, which is 0.08 eV above the band gap of 0.55 eV, and 10 per μm at 0.66 eV. At 589 nm (2.10 eV) it is 3.6 per μm.", "Up to 8 eV, the mean ε₂, smoothed by 0.1 eV, has 6 peaks, of which the lowest in energy and the most prominent are 19 at 0.7 eV, 8.8 at 1.1 eV, 1.2 at 2.5 eV and 2.2 at 5.7 eV.", "With the ions held, the mean permittivity is 9.97 in the static limit, for a long-wave index of 3.16 and a birefringence of 0.246. At 589 nm the mean refractive index is 1.57 (1.61 across c and 1.48 along c), with a birefringence of 0.172. That photon's energy lies above the direct gap, so the index there is the real part of a complex one, and can change fast with the wavelength. The mean index rises by 0.1566 from 656 to 486 nm, for an Abbe number of 3.6, which doesn't count, since the crystal absorbs at or near those wavelengths.", "Sunlight (AM1.5G) offers 64.8 mA/cm² above the band gap of 0.55 eV, of which a film 500 nm thick on a mirror, with no reflection at its front, absorbs 60.7 by direct transitions. With only the radiative loss of a perfect absorber with that gap, the film's efficiency would be 16.0%.", "The shift exceeds the gap that it corrects, so the strength of the absorption near the edge is uncertain. In a magnet one shift for all transitions is crude, and those within an ion's own shell, which colour many such crystals, are missing. Its magnetic order, with its orbitals, has less symmetry than the given structure, and so adds to any difference between polarisations. Domains, or warmth, would average that part out. With Pu, spin–orbit coupling could lower the edge by anything from almost nothing to about 1.2 eV, and no value from this spectrum is corrected for that. If p, d or f levels of Pu form a band edge, spin–orbit coupling mixes them, which can brighten a weak or forbidden transition, though not one that parity forbids. r²SCAN+rVV10 misplaces the f levels of Pu, so the transitions from or to them are unreliable.", "The order of its spins splits polarisations that the given structure makes alike, so the spread of the onsets is unsure, and the birefringence may owe something to that order.", "The remaining notes are on the crystal's structure and ground state.", "The ground state's moments on plutonium are the spins alone, without the orbital moments that spin–orbit coupling brings. The real moments on plutonium, and their order, may be quite different, or they may vanish.", "A distortion to a lower symmetry strains the crystal by up to 0.6% and shifts atoms by up to 0.03 Å, which is averaged out in the structure that is given."], "on_the_method": {"known_error": "Our tests don't cover a spectrum that fails its checks."}}, "run_times": {"this_property": ["HSE06 single point with band energies, 2 runs (30 atoms, 8 k-points, spin-polarised): 61 min (bands at 5 k-points) and 70 min (bands at 7 k-points) on 32 vCPUs (Intel Xeon).", "PBEsol+U single point, 2 runs (30 atoms, 4 k-points, spin-polarised): 42 s to 5.0 min each on 4 vCPUs (Intel Xeon).", "PBEsol+U search for the lowest filling of the orbitals (30 atoms, 4 k-points, spin-polarised, light settings): 7.9 min on 4 vCPUs (Intel Xeon).", "HSE06 single point with band energies, with its SCF unconverged, 2 runs (30 atoms, 8 k-points, bands at 5 k-points, spin-polarised): 5.2 to 10 min each on 32 vCPUs (Intel Xeon).", "r²SCAN+rVV10 single point with independent-particle optics, with its SCF unconverged, 2 runs (30 atoms, 120 k-points, spin-polarised): 19 min (1 k-point for the optics, 63 empty bands) and 30 min (180 empty bands) on 16 vCPUs (Intel Xeon).", "r²SCAN+rVV10 single point with independent-particle optics (30 atoms, 120 k-points, 180 empty bands, k·p interpolation between the k-points, spin-polarised): 2.6 h on 32 vCPUs (Intel Xeon).", "r²SCAN+rVV10 single point with independent-particle optics (30 atoms, 120 k-points, 1 k-point for the optics, 63 empty bands, spin-polarised): 16 min on 16 vCPUs (Intel Xeon).", "Together these used 180 vCPU-hours."]}}